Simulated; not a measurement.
{"formula": "CdZn3Se4", "space_group": "P-43m", "property": "point defect", "of": {"defect": "interstitial H"}, "method": {"name": "HSE06 supercell at one k-point, with the atoms held where r²SCAN left them after a search in PBEsol, and corrected for its size", "program": "VASP 6.6.1, with our DFT code for the band gap and the permittivities, and pydefect 0.10.1 for the correction", "known_error": "Hydrogen's levels were 0.09 eV from measured ones on average in eight semiconductors."}, "notes": ["Charges from +1 to −1 were calculated, in a supercell of 48 atoms whose images lie 10.0 Å apart. There, at one mean-value k-point, away from Γ, VASP relaxed ten defect structures with PBEsol, and then, with r²SCAN, the best at each charge that the defect held. A relaxation stops, often at its first step in the second functional, once it is predicted to gain under 4 meV more in the first or 8 meV in the second, and that gain is counted. One that runs out of steps may have up to 50 meV left. The size correction (after Kumagai and Oba) uses a static permittivity of 9.7.", "Only its likeliest places were calculated, so a lower one may have been missed. Only the nearest neighbours are listed, so longer bonds may be left out.", "The remaining notes are on the crystal's structure and ground state.", "The gap in r²SCAN is typically 20 to 30% too narrow, by our tests."], "caution": "The crystal's structure or ground state is in some doubt; see the notes after the results.", "structure": {"cell": {"a": 5.783}, "sites": [["Cd", "1a", 0, 0, 0], ["Zn", "3c", 0, 0.5, 0.5], ["Se", "4e", 0.2615, 0.2615, 0.2615]], "relaxed_in": "r²SCAN", "starting_structure": "a calculated one from the Materials Project"}, "values": {"host_band_gap_eV": 2.1, "stable_charges": [1, -1], "transition_levels": [{"charges": "+1/-1", "above_valence_band_eV": 1.75, "below_conduction_band_eV": 0.34}]}, "ground_state": {"method": "r²SCAN", "program": "our DFT code", "energy_above_hull_meV_per_atom": 14, "magnetic_order": "none"}, "notes_on_the_results": {"notes": ["VASP then ran HSE06 on four of the defect's structures and on the perfect cell, with the atoms held. Those are the states that were stable in r²SCAN or might become so, and the hybrid hasn't tested any other charge. The valence-band top is the perfect cell's highest level, moved by r²SCAN's step from its k-point to the true top, and the gap of 2.1 eV is HSE06's by our DFT code.", "As the Fermi level rises through the gap, the defect's charge goes from +1 to −1. (+1/−1) lies 1.75 eV above the valence-band top and 0.34 eV below the conduction-band bottom. It takes more than one electron at once (negative U), and there the charge 0 lies 0.33 eV higher by a hydrogen-like estimate.", "Counting from the valence-band top, the study from r²SCAN's energies, in the same gap, has (+1/−1) at 1.62 eV.", "At a charge of +1, it has 1 Se at 1.49 Å, and one Zn atom has moved 0.7 Å away from it. At a charge of −1, it has 2 Zn at 1.76 to 1.79 Å, and 2 Zn atoms have moved 0.6 to 0.7 Å towards it.", "The remaining notes are on the crystal's structure and ground state.", "Learned potentials relaxed some other structures of this formula and put them higher, and DFT didn't calculate them, so one may still be lower."]}, "run_times": {"this_property": ["Our DFT code, r²SCAN single point (8 atoms, 54 k-points): 6 s on 4 vCPUs (Intel Xeon).", "Our DFT code, HSE06 single point (8 atoms, 54 k-points): 16 s on 16 vCPUs (Intel Xeon).", "Our DFT code, r²SCAN single point with band energies (8 atoms, 5×5×5 k-mesh, bands at 4 k-points): 6 s on 4 vCPUs (Intel Xeon).", "Our DFT code, r²SCAN DFPT Γ-point phonons, permittivity and Born charges with their ground state (8 atoms, 5×5×5 k-mesh, 7×7×7 k-mesh for the density and further k-points of its own for the field's response): 54 s on 16 vCPUs (Intel Xeon).", "pydefect, finite-size charge corrections, 16 runs: 2 to 4 s each on 4 vCPUs (AMD EPYC), summing to 45 s.", "Its runs, timed or not, include those on the perfect crystal, and the semilocal search for the defect's structures."]}}